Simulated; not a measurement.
{"formula": "CuF2", "space_group": "Pbcn", "property": "magnetic ground state among collinear orders", "method": {"name": "r²SCAN+U (U = 3 eV on Cu)", "program": "dft", "known_error": "It can choose the wrong order, or give one to a crystal that really has none, and on three antiferromagnets of divalent Cu in our tests, r²SCAN with a U made the strongest coupling 1.3 to 1.9 times the measured one. Its competing phases and elements may have used any of our builds. Put on one zero, their energies agreed within 0.13 meV per atom in nine of ten, but about one magnetic run in fifty ended in another state."}, "notes": ["The moments are spins alone, and a site's is that within a sphere whose radius is about 0.4 of its atom's shortest bond.", "In our tests on five chlorides and bromides, the gap in r²SCAN with a U was up to 1.5 eV too narrow. We have tested no fluoride, whose gap may be several eV too narrow."], "caution": "Some of these results are doubtful; see the notes after them.", "structure": {"cell": {"a": 4.499, "b": 5.377, "c": 5.598}, "sites": [["Cu", "4c", 0, 0.1567, 0.25], ["F", "8d", 0.2425, 0.1004, 0.6109]], "relaxed_in": "r²SCAN+U (U = 3 eV on Cu)", "starting_structure": "a calculated one from the Open Quantum Materials Database"}, "values": {"magnetic_order": "antiferromagnetic", "kind_of_order_is_decided_in_this_method": true, "net_moment_μB_per_formula_unit": 0.0, "site_moments_μB": {"Cu": [0.8, -0.8]}, "list_of_orders": [{"order": "the ground state's order (spins opposed in all of the Cu–Cu pairs at 3.27 Å, all at 3.50 Å and all at 4.64 Å)", "energy_meV_per_magnetic_atom": -18.3}, {"order": "spins opposed in half of the Cu–Cu pairs at 3.27 Å, all at 3.50 Å and half at 4.64 Å", "energy_meV_per_magnetic_atom": -17.3}, {"order": "spins opposed in none of the Cu–Cu pairs at 3.27 Å, all at 3.50 Å and none at 4.64 Å", "energy_meV_per_magnetic_atom": -16.3}, {"order": "spins opposed in none of the Cu–Cu pairs at 3.27 Å, half at 3.50 Å and all at 4.64 Å", "energy_meV_per_magnetic_atom": -9.2}, {"order": "parallel spins", "energy_meV_per_magnetic_atom": 0}]}, "ground_state": {"method": "r²SCAN+U", "program": "dft", "energy_above_hull_meV_per_atom": 7}, "notes_on_the_results": {"notes": ["By their coarse meshes of k-points, the list's energies can be several meV off.", "The crystal lies 7 meV per atom above another structure of this formula, a measured one (COD 1533167) in space group P2_1/c.", "Spins are opposed in all of the Cu–Cu pairs at 3.27 Å and in all at 3.51 Å. The spins form alternating (101) layers, 1.8 Å apart.", "This is the lowest state found from 20 collinear starts. The list's distances and energies, per Cu, are from rougher runs with fewer k-points, on the structure relaxed from parallel spins. With the two compared states relaxed and with the full k-points, this state lies 19.2 meV per Cu below parallel spins. The list leaves out further states, from −9.1 up.", "The electrons with a U may settle in several states, and this is the lowest that a search found in this cell."]}}